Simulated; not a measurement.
{"step": "RhCl(PF3)* → Rh(PF3)* + Cl*", "face": "Rh(211)", "about": "Part of a network of reactions for the thermal atomic layer deposition of Rh on itself. The slab was cut from the crystal at rev-vdW-DF2's lattice (a = 3.811 Å), and is 8.4 Å thick, with its lowest 50% of atoms held. It has (111) terraces three atoms wide, between (100) steps. In rev-vdW-DF2's tests of this slab with Cl, CO and an adatom, a finer k-mesh than the energies' moved an energy of adsorption by up to 0.02 eV (1.3%), a wider cell (where the site was the same) by 0.006 eV (0.4%), and more held layers by 0.03 eV (1.7%), where the percentages are of those energies' mean size. The clean slab has no moment in rev-vdW-DF2, but r²SCAN+rVV10 has a magnetic state that is 2 meV an atom lower, which isn't used.", "method": "Plane-wave PAW DFT in our DFT code. rev-vdW-DF2 made the structures and vibrations, from starts that learned potentials proposed, and r²SCAN+rVV10, optB88-vdW and RPBE are single points on those structures. optB88-vdW is close kin to rev-vdW-DF2, so their agreement shows little, and RPBE has no dispersion, so it binds large fragments too weakly. A star marks what is adsorbed. Each fragment is alone in its cell on a clean face, where a film that grows is crowded and rough. Energies are electronic, with no zero-point energy unless they say so. The slab is Rh72, with its lowest 36 atoms held, in a cell of 1.07 nm² by 25 Å, with a dipole correction. Its k-mesh is 2×2 shifted for structures and 3×3 for energies, which are extrapolated from a Gaussian smearing of 0.2 eV. Each energy had a search for lower electronic states. rev-vdW-DF2's also tested for a magnet, and the other methods have spin only where it found one. Wavenumbers are with the slab held still, so by the reduced mass the stretch of a bond to one of its atoms is too low, by up to about half where that atom is much the lighter. Reactants and products are each at their lowest found, and apart, from runs that aren't among those timed here. Atoms count as bonded within 1.22 times the sum of their covalent radii plus 0.1 Å, and hollows of different stacking aren't told apart.", "search": "The learned potential PET-MAD began 18 scans and 40 guesses with the bonds half made, and refined the lowest, which it also tried at 24 other places. Another learned potential climbed from 32 copies of the lowest tops. DFT tried 4 of the lowest paths, and a lower one may exist. Moves between sites and conformers are taken to be faster than the step. One calculator jumped between all these structures, which is the likely cause of any warning on its trajectory's energy.", "known_errors": ["Against 15 barriers of small molecules on Ru, Rh, Ir and NiAl, derived from measurements (three are those of functionals that match molecular beams, one of them RPBE), the mean absolute error was 0.41 eV (46% of the mean size) in rev-vdW-DF2, 0.50 (55%) in r²SCAN+rVV10, 0.35 (39%) in optB88-vdW and 0.16 (18%) in RPBE. On average rev-vdW-DF2 put the 7 from the gas 0.56 eV (77%) too low, the 5 splittings on the surface 0.29 eV (31%) too low and the 3 recombinations 0.28 eV (22%) too high. In rev-vdW-DF2, 29 differences between them of over 0.2 eV (0.87 on average) were 58% off, and 86% had the right sign. So rev-vdW-DF2 missed our pass mark (0.2 eV and 25%, with differences under 50% off and 85% right in sign). RPBE met it. Trends between faces are barely tested. No measured case had a halogen, a precursor or a large ligand, or was on Mo or a silicide.", "In all 26 whole reactions that were checked against tabulated enthalpies (of metal halides, carbonyls and RuO₄), all four methods put the way from the gaseous precursor to the film too far uphill, by a mean 1.6 to 1.9 eV a molecule (47% to 57% of the mean size). Their spread doesn't show this error, and how it's shared among the steps is unknown.", "A random 162 steps were searched again on PET-MAD alone, about three times as hard and from another seed. In rev-vdW-DF2 its top was over 0.1 eV lower (about 14% of a typical barrier) in 24, and that much higher in 11. Only 10 of the lower ones were converged saddles that lead to the products, and those were at most 0.5 eV lower.", "As a test of the program alone, VASP made r²SCAN+rVV10 single points on the same structures for 1099 steps of smaller fragments without spin. Its barriers differed from our DFT code's by a mean 0.004 eV (0.6% of their mean size), and by at most 0.03."], "outcome": "The top is a saddle that was converged on DFT's forces, with a negative curvature along its mode. DFT relaxations from its two sides gave the structures before and after it. Those could stop at 0.05 eV/Å, so either may be a shelf and no true minimum.", "top_above_the_reactants_eV": {"rev-vdW-DF2": 0.01, "r²SCAN+rVV10": 0.01, "optB88-vdW": 0.01, "RPBE": 0.01, "range": "0.00 eV, of values near zero (0.00 eV without RPBE)"}, "reaction_energy_eV": {"rev-vdW-DF2": -0.19, "r²SCAN+rVV10": -0.18, "optB88-vdW": -0.18, "RPBE": -0.3, "range": "0.12 eV, 56% of their mean size (0.01 eV without RPBE)", "signs": "agree"}, "rates": {"about": "By transition-state theory, at kT/h over the highest in free energy of the top and the two sides, with no tunnelling, diffusion or count of equivalent paths. Where two fragments meet, a constant is per site, and is to be multiplied by both coverages. The adsorbate's atoms vibrate harmonically on a rigid slab, with imaginary modes and those under 50 cm⁻¹ raised to that, which understates the entropy of what is loosely bound.", "°C": [200, 300, 400], "forward": {"rev-vdW-DF2_zero_point_change_to_the_top_eV": -0.01, "rev-vdW-DF2_prefactor_over_the_top_at_300_°C_per_s": "2.3e+12", "log10_rate_constant_per_s": {"rev-vdW-DF2": [12.4, 12.4, 12.4], "r²SCAN+rVV10": [12.4, 12.4, 12.4], "optB88-vdW": [12.4, 12.4, 12.4], "RPBE": [12.3, 12.3, 12.4], "range": [0.1, 0.1, 0.0], "range_without_RPBE": [0.0, 0.0, 0.0]}}, "backward": {"rev-vdW-DF2_zero_point_change_to_the_top_eV": -0.01, "rev-vdW-DF2_prefactor_over_the_top_at_300_°C_per_s": "2.7e+12", "log10_rate_constant_per_s": {"rev-vdW-DF2": [10.4, 10.8, 11.1], "r²SCAN+rVV10": [10.6, 10.9, 11.1], "optB88-vdW": [10.5, 10.9, 11.1], "RPBE": [9.2, 9.7, 10.2], "range": [1.4, 1.2, 0.9], "range_without_RPBE": [0.2, 0.1, 0.0]}}}, "in_rev-vdW-DF2": {"apart": {"RhCl(PF3)*": "Rh to 5 Rh; Cl to 1 Rh", "Rh(PF3)*": "Rh to 5 Rh", "Cl*": "Cl to 2 Rh"}, "along_the_path": {"before": {"eV_against_the_top_on_the_structures_mesh": -0.01, "parting_Rh1–Cl2_Å": 2.43, "bonded": "Rh to 5 Rh; Cl to 1 Rh"}, "top": {"eV_against_the_top_on_the_structures_mesh": 0.0, "parting_Rh1–Cl2_Å": 2.57, "bonded": "Rh to 5 Rh; Cl to 1 Rh"}, "after": {"eV_against_the_top_on_the_structures_mesh": -0.14, "parting_Rh1–Cl2_Å": 3.67, "bonded": "Rh to 5 Rh; Cl to 2 Rh"}}, "at_the_top": {"bonds_to_the_slab_Å": {"Rh1–Rh(s)": [2.61, 2.63, 2.69, 2.69, 2.73], "Cl2–Rh(s)": [2.33]}, "own_bonds_Å": {"Rh1–Cl2": 2.57, "Rh1–P4": 2.15, "F3–P4": 1.58, "P4–F5": 1.58, "P4–F6": 1.58}, "bader_charge_e": -0.36, "bader_charges_e": {"Rh1": 0.02, "Cl2": -0.41, "F3": -0.81, "P4": 2.43, "F5": -0.79, "F6": -0.8}, "work_function_eV": {"clean": 5.15, "with_it": 5.51}, "d_band_centre_of_the_bonded_atoms_when_clean_eV": -1.76, "largest_move_of_a_slab_atom_Å": 0.08, "wavenumbers_cm-1": "34i 21 28 42 82 97 113 137 181 203 251 268 343 347 491 799 808 821", "structure_Å": "Rh1 0.00 0.00 0.83; Cl2 0.92 -2.16 1.88; F3 -1.98 2.21 2.21; P4 -0.71 1.27 2.41; F5 -1.16 0.61 3.78; F6 0.25 2.37 3.02; Rh(s) -1.08 0.97 -1.36; Rh(s) 1.03 -0.75 -1.45; Rh(s) 1.35 1.79 -0.66; Rh(s) -0.45 -2.53 0.03; Rh(s) -2.49 -0.77 0.03"}}, "run_times": ["a search for a fragment's poses with the learned potential PET-MAD (78 atoms): 727 s on 16 vCPUs (AMD EPYC).", "a search for a step's saddles with the learned potential PET-MAD (78 atoms): 678 s on 16 vCPUs (Intel Xeon).", "rev-vdW-DF2 search for a saddle and its ends in our DFT code, with the learned potential PET-MAD choosing the steps, 2 runs (78 atoms): 1,087 to 1,101 s each on 16 vCPUs (Intel Xeon).", "rev-vdW-DF2 relaxation of a slab in our DFT code (72 atoms): 34 s on 16 vCPUs (AMD EPYC).", "rev-vdW-DF2 single point on a slab in our DFT code, with a search for lower electronic states, 3 runs (72 to 78 atoms): 25 to 896 s each on 16 vCPUs (AMD EPYC, Intel Xeon).", "r²SCAN+rVV10 single point on a slab in our DFT code, with a search for lower electronic states, 2 runs (72 to 78 atoms): 122 to 183 s each on 16 vCPUs (AMD EPYC).", "optB88-vdW single point on a slab in our DFT code, with a search for lower electronic states, 2 runs (72 to 78 atoms): 38 to 71 s each on 16 vCPUs (AMD EPYC).", "RPBE single point on a slab in our DFT code, with a search for lower electronic states, 2 runs (72 to 78 atoms): 29 to 49 s each on 16 vCPUs (AMD EPYC).", "searches for saddles and their ends with a learned potential, and not DFT (78 atoms): 39 s on one shared H100.", "rev-vdW-DF2 force constants of an adsorbate by finite differences in our DFT code (78 atoms): 900 s on 16 vCPUs (Intel Xeon)."]}